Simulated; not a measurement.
{"formula": "C18H6Ag2N14", "space_group": "P2_1/c", "property": "band gap under pressure", "method": {"name": "r²SCAN+rVV10, from cells of slightly less and more volume with the shape and atoms relaxed, at 0 K", "program": "dft", "known_error": "In our tests of r²SCAN on nine mostly stiff crystals without moments, the gap's dE/d ln V was on average 1.0 eV from the measured one and its dE/dP 7 meV per GPa, though a soft crystal's error per GPa can be many times that."}, "notes": ["Its molecules, chains or layers are only weakly bound to one another, so the modulus, and any slope per GPa, is rough."], "caution": "Some of these results are doubtful; see the notes after them.", "structure": {"cell": {"a": 6.708, "b": 8.426, "c": 16.798, "beta": 94.7}, "sites": [["Ag", "4e", 0.2013, 0.1479, 0.4257], ["C", "4e", 0.0121, 0.1251, 0.147], ["C", "4e", 0.024, 0.5195, 0.6071], ["C", "4e", 0.0662, 0.7407, 0.8933], ["C", "4e", 0.0857, 0.1362, 0.227], ["C", "4e", 0.3159, 0.5158, 0.0966], ["C", "4e", 0.3716, 0.5222, 0.1777], ["C", "4e", 0.4415, 0.235, 0.5924], ["C", "4e", 0.4652, 0.1111, 0.712], ["C", "4e", 0.4758, 0.1225, 0.0434], ["N", "4e", 0.0351, 0.6407, 0.5743], ["N", "4e", 0.1292, 0.6291, 0.9273], ["N", "4e", 0.153, 0.1458, 0.2928], ["N", "4e", 0.3496, 0.1136, 0.5538], ["N", "4e", 0.4577, 0.1404, 0.9636], ["N", "4e", 0.482, 0.0147, 0.919], ["N", "4e", 0.5017, 0.2402, 0.6697], ["H", "4e", 0.241, 0.6136, 0.0645], ["H", "4e", 0.3444, 0.625, 0.2137], ["H", "4e", 0.4896, 0.6133, 0.7243]], "relaxed_in": "r²SCAN+rVV10", "starting_structure": "a measured one from the Crystallography Open Database"}, "values": {"gap_slope_with_pressure_meV_per_GPa": 20.7, "gap_slope_with_log_volume_eV": -0.31, "least_direct_gap_slope_with_log_volume_eV": -0.22, "hydrostatic_bulk_modulus_GPa": 15.0}, "ground_state": {"method": "r²SCAN+rVV10", "program": "dft", "energy_above_hull_meV_per_atom": 420, "band_gap_eV": 0.95, "magnetic_order": "none"}, "notes_on_the_results": {"notes": ["With 2% less and more volume (steps of 0.02 in ln V), and the shape and atoms relaxed, the pressure changes by +0.32 and −0.28 GPa, which is a bulk modulus of 15.0 GPa. Each 1% of volume changes a by 0.71%, b by 0.02% and c by 0.36%, and the angles too.", "The r²SCAN+rVV10 gap changes by +7 meV when squeezed and by −5 meV when stretched, so dE/d ln V is −0.31 eV and dE/dP is 20.7 meV per GPa.", "The least direct gap changes by +5 meV when squeezed and by −4 meV when stretched, so its dE/d ln V is −0.22 eV and its dE/dP is 14.6 meV per GPa.", "Its elastic constants didn't settle whether the structure is mechanically stable, and these results are for it with its symmetry kept.", "A slope of under 1 eV in the volume is within the method's error, so even its sign is unsure.", "The remaining notes are on the crystal's structure and ground state.", "At its size, the gap in r²SCAN+rVV10 is typically 20 to 40% too narrow, by our tests, and can be under half the real one."]}, "run_times": {"this_property": ["r²SCAN+rVV10 relaxation in a fixed cell, 9 runs (80 atoms, 48 k-points): from 39 s (1 step) to 3.8 min (5 steps) on 16 vCPUs (Intel Xeon), summing to 20 min.", "r²SCAN+rVV10 single point with band energies, 3 runs (80 atoms, 24 k-points, bands at 35 k-points): 57 s to 1.7 min each on 16 vCPUs (Intel Xeon), summing to 3.6 min.", "Together these used 6.4 vCPU-hours."]}}